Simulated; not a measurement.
{"formula": "BaSrMgP2", "space_group": "Cmc2_1", "property": "large polarons", "method": {"name": "r²SCAN+rVV10, by Fröhlich's model and Feynman's solution of it, from the band masses, the Born charges and the vibrations at Γ, with the response to a field in r²SCAN", "program": "dft", "known_error": "In our tests on six simple semiconductors and halides, the electrons' coupling lay within 20% of the value that follows from measurements in five (listed by Devreese, arXiv:cond-mat/0004497) and was half of it in CuCl (whose measured phonon we took from memory), and holes, edges of d or f bands and compounds of Pb, Bi or Po weren't tested."}, "notes": ["Masses are in electron masses, at the polar phonons' energy from each band edge, and α is the Fröhlich coupling. The model leaves out short-range forces, which can trap a carrier whatever its α.", "Here k is in the reciprocal vectors of the cell that is given.", "The remaining notes are on the crystal's structure and ground state.", "The gap in r²SCAN+rVV10 is typically 20 to 30% too narrow, by our tests."], "caution": "Some of these results are doubtful; see the notes after them.", "structure": {"cell": {"a": 4.42, "b": 17.107, "c": 7.478}, "sites": [["Ba", "4a", 0, 0.203, 0], ["Sr", "4a", 0, 0.0341, 0.3181], ["Mg", "4a", 0, 0.4084, 0.1675], ["P", "4a", 0, 0.1631, 0.5862], ["P", "4a", 0, 0.445, 0.5211]], "relaxed_in": "r²SCAN+rVV10", "starting_structure": "a calculated one from the Open Quantum Materials Database"}, "values": {"electron_frohlich_coupling": 0.975, "electron_polaron_binding_meV": 33, "electron_polaron_mass_m_e": 0.47, "hole_frohlich_coupling": 1.29, "hole_polaron_binding_meV": 43, "hole_polaron_mass_m_e": 1.0, "mean_longitudinal_polar_phonon_meV": 33}, "ground_state": {"method": "r²SCAN+rVV10", "program": "dft", "energy_above_hull_meV_per_atom": 0, "magnetic_order": "none"}, "notes_on_the_results": {"notes": ["ε∞ is 7.21 and ε₀ is 14.8, and 1/ε∞ − 1/ε₀, as a mean over directions, is 0.0710. The longitudinal polar modes that screen most lie between 22 and 43 meV.", "Electrons, at the zone-boundary point k = (0, 1, 0): the conductivity mass is 0.38, and α uses ⟨√m⟩² = 0.44. Summed over the polar modes, α is 0.98, and with a mean phonon of 33 meV the length √(ħ/2mω) is 16.2 Å. The polaron is bound by 32.5 meV, and its mass is 0.47. With the band's anisotropy, the coupling is taken to add to the polaron's mass as α = 1.15 would in a round band. By direction and band, the masses run from about 0.19 to 0.86 or more, so one mass stands for them only roughly.", "Holes, at Γ: the conductivity mass is 0.76, and α uses ⟨√m⟩² = 0.78, over 2 bands. Summed over the polar modes, α is 1.29, and with a mean phonon of 33 meV the length √(ħ/2mω) is 12.2 Å. The polaron is bound by 43.2 meV, and its mass is 1.0. With the band's anisotropy, the coupling is taken to add to the polaron's mass as α = 1.48 would in a round band. By direction and band, the masses run from about 0.14 to 1.6 or more, so one mass stands for them only roughly.", "With so narrow a calculated gap, ε∞ and a light band's mass can be far off, and the polarons' values with them."]}, "run_times": {"this_property": ["r²SCAN+rVV10 finite-difference Γ-point phonons with their ground state (10 atoms, 120 k-points): 1.9 min on 16 vCPUs (AMD EPYC).", "r²SCAN DFPT permittivity and Born charges with their ground state (10 atoms, 120 k-points, further k-points of its own for the field's response): 39 s on 16 vCPUs (AMD EPYC).", "r²SCAN+rVV10 single point with band energies, 2 runs (10 atoms, 45 k-points, bands at 56 k-points): 11 to 12 s each on 16 vCPUs (AMD EPYC).", "r²SCAN+rVV10 single point with band energies, 3 runs (10 atoms, 45 k-points): from 9 s (bands at 6 k-points) to 12 s (bands at 10 k-points) on 4 vCPUs (AMD EPYC), summing to 32 s.", "Together these used 50 vCPU-minutes."]}}